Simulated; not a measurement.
{"formula": "Cu4SeS3", "space_group": "Pmn2_1", "property": "Bader charges", "method": {"name": "r²SCAN, with Bader's analysis of the density", "program": "our DFT code", "known_error": "In our tests on over 100 crystals, our DFT code's and VASP's mean charges of an element differed by 0.01 e in the median, and by about 0.3 e at most, in perchlorates, where our DFT code's match a calculation with all the electrons."}, "notes": ["A Bader charge is not an oxidation state: in a salt it's usually smaller, and in an alloy it also counts how the atoms share the space.", "Our own script averages the atoms' charges, and gives any maximum of the density on a bond between two like atoms of a non-metal or metalloid to those atoms.", "Electrons between the atoms, as in an electride, count as an atom's unless the density has a maximum there."], "structure": {"cell": {"a": 7.252, "b": 6.307, "c": 6.265}, "sites": [["Cu", "2a", 0, 0.1645, 0], ["Cu", "2a", 0, 0.8147, 0.4804], ["Cu", "4b", 0.239, 0.6594, 0.9803], ["Se", "2a", 0, 0.163, 0.6236], ["S", "2a", 0, 0.8316, 0.1252], ["S", "4b", 0.2494, 0.3343, 0.1241]], "relaxed_in": "r²SCAN", "starting_structure": "a calculated one from the Alexandria database"}, "values": {"mean_charges_e": {"Cu": 0.62, "Se": -0.45, "S": -0.67}, "mean_basin_volumes_Å3": {"Cu": 13.0, "Se": 25.2, "S": 22.1}}, "ground_state": {"method": "r²SCAN", "program": "our DFT code", "energy_above_hull_meV_per_atom": 33, "magnetic_order": "none"}, "run_times": {"this_property": ["Our DFT code, r²SCAN single point with Bader charges (16 atoms, 336 k-points): 36 s on 16 vCPUs (AMD EPYC)."]}}